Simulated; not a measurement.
{"formula": "Mg2Mo3O8", "space_group": "P6_3mc", "property": "point defect", "of": {"defect": "Cl on O's site", "site": ["O", "2a", 0, 0, 0.0543]}, "method": {"name": "HSE06 supercell at one k-point, with the atoms held where r²SCAN left them after a search in PBEsol, and corrected for its size", "program": "VASP 6.6.1, with our DFT code for the band gap and the permittivities, and pydefect 0.10.1 for the correction", "known_error": "Twenty donors' levels were 0.13 eV from measured ones on average, but the eight deeper than 0.1 eV were 0.3 off and the worst 1.2."}, "notes": ["The remaining notes are on the crystal's structure and ground state.", "The gap in r²SCAN is typically 20 to 30% too narrow, by our tests."], "caution": "Some of these results are doubtful; see the notes after them.", "values": {"stable_charges": null, "transition_levels": null}, "structure": {"cell": {"a": 5.754, "c": 9.923}, "sites": [["Mg", "2b", "1/3", "2/3", 0], ["Mg", "2b", "1/3", "2/3", 0.4355], ["Mo", "6c", 0.1455, 0.8545, 0.6968], ["O", "2a", 0, 0, 0.0543], ["O", "2b", "1/3", "2/3", 0.8024], ["O", "6c", 0.1674, 0.8326, 0.3138], ["O", "6c", 0.4875, 0.5125, 0.5806]], "relaxed_in": "r²SCAN", "starting_structure": "a measured one from the Crystallography Open Database"}, "ground_state": {"method": "r²SCAN", "program": "our DFT code", "energy_above_hull_meV_per_atom": 0, "magnetic_order": "none"}, "notes_on_the_results": {"notes": ["Charges from +1 to −1 were calculated, in a supercell of 78 atoms whose images lie 9.9 Å apart. There, at one mean-value k-point, away from Γ, VASP relaxed nine defect structures with PBEsol, and then, with r²SCAN, the best at each charge that the defect held. A relaxation stops, often at its first step in the second functional, once it is predicted to gain under 4 meV more in the first or 8 meV in the second, and that gain is counted. One that runs out of steps may have up to 50 meV left. The size correction (after Kumagai and Oba) uses a static permittivity of 6.8 to 13.8 by axis. Of three sites it is on the one that is lowest at a charge of +1, by 0.46 and 0.74 eV in PBEsol. Its other charges were started only there, and on another site its levels may differ. Of the four sites that O has, only three were calculated.", "VASP then ran HSE06 on four of the defect's structures and on the perfect cell, with the atoms held. Those are the states that were stable in r²SCAN or might become so, and the hybrid hasn't tested any other charge. The valence-band top is the perfect cell's highest level, moved by r²SCAN's step from its k-point to the true top, and the gap of 3.0 eV is HSE06's by our DFT code.", "Its levels in HSE06 aren't settled, since not every run finished soundly.", "Counting from the valence-band top, the study from r²SCAN's energies, in the same gap, has (+1/0) at 2.03 eV; (0/−1) unsettled at 2.97 eV. That study's energy at a charge of 0 isn't plain r²SCAN's, whose self-interaction tends to spread a carrier. The trapped electron's energy is taken from its orbital, as calculated in the same structure without that carrier.", "These further numbers aren't settled. By HSE06's own states, at +1 and 0, (+1/0) lies 0.93 eV below the conduction-band bottom."]}, "run_times": {"this_property": ["Our DFT code, r²SCAN single point (26 atoms, 48 k-points): 14 s on 4 vCPUs (Intel Xeon).", "Our DFT code, HSE06 single point with band energies (26 atoms, 48 k-points, bands at 1 k-point): 59 s on 16 vCPUs (AMD EPYC).", "Our DFT code, r²SCAN single point with band energies (26 atoms, 75 k-points, bands at 4 k-points): 21 s on 4 vCPUs (Intel Xeon).", "Our DFT code, r²SCAN DFPT Γ-point phonons, permittivity and Born charges with their ground state (26 atoms, 75 k-points, further k-points of its own for the field's response): 3.0 min on 16 vCPUs (Intel Xeon).", "pydefect, finite-size charge corrections, 16 runs: 2 to 5 s each on 4 vCPUs, summing to 50 s.", "Its runs, timed or not, include those on the perfect crystal, and the semilocal search for the defect's structures."]}}